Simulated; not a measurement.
{"formula": "CeGaO3", "space_group": "Pnma", "property": "a calculation that gave no result", "of": {"calculation": "a slab", "settings": {"faces": 3, "most_electrons": 3000, "hybrid_electrons": 1650, "states": true, "thickness": 12, "hybrid": true}, "face": "(0 1 0)"}, "method": {"name": "a slab, for the crystal as relaxed in r²SCAN+U (U = 1 eV on Ce)", "program": "dft"}, "notes": ["The remaining notes are on the crystal's structure and ground state.", "In our tests on UO₂, CeO₂ and CeF₃, the gap in r²SCAN+U was about 1 to 3 eV too narrow (against the measured gaps in Chen and Kaltsoyannis, J. Phys. Chem. C 126, 11426, 2022; Lukens et al., Chemical Science, 2023; and Itoh et al., Journal of Luminescence, 2009).", "r²SCAN+U can choose the wrong magnetic order, or give one to a crystal that really has none."], "caution": "The crystal's structure or ground state is in some doubt; see the notes after the results.", "structure": {"cell": {"a": 5.516, "b": 7.771, "c": 5.463}, "sites": [["Ce", "4c", 0.0296, 0.25, 0.4934], ["Ga", "4a", 0, 0, 0], ["O", "4c", 0.4863, 0.25, 0.5736], ["O", "8d", 0.2156, 0.539, 0.7154]], "relaxed_in": "r²SCAN+U (U = 1 eV on Ce)", "starting_structure": "a calculated one from the Open Quantum Materials Database"}, "ground_state": {"method": "r²SCAN+U", "program": "dft", "energy_above_hull_meV_per_atom": 0, "magnetic_order": "ferromagnetic", "kind_of_order_is_decided_in_this_method": false}, "notes_on_the_results": {"notes": ["The slab of (0 1 0) gave no values. A run needed more time or memory than it was given.", "The remaining notes are on the crystal's structure and ground state.", "The magnetic order is undecided, since the lowest states are too close to rank with confidence."]}, "run_times": {"this_calculation": ["The learned potential PET-OMat, first guess at the structure, which DFT may not use (20 atoms): 12 s on 4 vCPUs (AMD EPYC).", "The learned potential PET-OMat, screening and relaxations of candidate slabs, 3 runs (at most 96 atoms): from 2.4 min (1 face) to 7.1 min (12 faces) on 16 vCPUs (AMD EPYC), summing to 12 min.", "r²SCAN+U relaxation in a fixed cell, with its SCF unconverged, 5 runs (spin-polarised, cell with vacuum): from 3.5 min (40 atoms, 9 k-points) to 46 min (80 atoms, 6 k-points) on 16 vCPUs, summing to 2.0 h.", "r²SCAN+U relaxation in a fixed cell, unfinished, 3 runs (spin-polarised, cell with vacuum): from 5.0 h to 5.0 h (both of those: 80 atoms, 6 k-points) on 32 vCPUs, summing to 15 h.", "r²SCAN+U relaxation in a fixed cell, 2 runs (40 atoms, 9 k-points, spin-polarised, cell with vacuum, 7 steps): 68 min to 2.8 h each on 16 vCPUs.", "r²SCAN+U single point with band energies (20 atoms, 32 k-points, bands at 1 k-point, spin-polarised): 90 s on 4 vCPUs (Intel Xeon).", "HSE06 single point with band energies (20 atoms, 32 k-points, bands at 1 k-point, spin-polarised): 4.3 min on 16 vCPUs (AMD EPYC).", "Together these used 581 vCPU-hours."]}}